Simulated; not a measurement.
{"formula": "GaAlAs2", "space_group": "P-4m2", "property": "a dopant's or impurity's charge states, levels and formation energy", "of": {"defect": "Au on Al's site"}, "series": ["Guests on Al's site in GaAlAs2 (P-4m2)", "Au on Al's site in different crystals"], "results": {"r²SCAN": {"method": {"name": "r²SCAN supercell at one k-point, searched from several starting structures in PBEsol, corrected for its size, and set against HSE06's band edges, with the energies of the states that are stable or nearly so from a larger supercell of 96 atoms at four k-points", "program": "VASP 6.6.1 for the supercells and the alignment of the band edges, and our DFT code for the host's permittivities, gap in HSE06 and competing phases, with our own scripts for the search, the relaxations and the size correction", "known_error": "As it's run here, against 33 measured levels of 4d and 5d metals on a site (21 in Si or Ge), this method was 0.18 eV off on average, or 14% of the gap (35% at worst), and mostly too high, where guessing mid-gap is 26% off. Any that it didn't find in the gap (5) count as at its edge. That passed our mark. The tests of the method as it's run here weren't blind: the calculation, and our rules for which values count, were refined after results on those cases had been seen, though nothing was fitted to them. Formation energies were checked only for 8 interstitial 3d metals in Si, and were 0.43 eV (16%) from measured ones on average, and mostly too low.", "formation_energies": "They are VASP's, all raised by 0.03 eV, which is our DFT code's difference from it on single points at a charge of −1, each with its own elements. That is because VASP's PAW files here are lighter."}, "values": {"host_band_gap_in_HSE06_eV": 1.85, "stable_charges": [0, -1, -2], "further_charges_may_be_stable": true, "transition_levels": [{"charges": "0/-1", "above_valence_band_eV": 0.63, "below_conduction_band_eV": 1.22}, {"charges": "-1/-2", "above_valence_band_eV": 1.06, "below_conduction_band_eV": 0.78}], "formation_energy_with_fermi_level_at_valence_band_top_eV": {"+2": 1.95, "0": 1.74, "-1": 2.37, "-2": 3.43}, "formation_energy_with_fermi_level_in_mid_gap_eV": 1.45, "growth_for_these_energies": {"favours_the_defect": "most", "chemical_potentials_from_elements_at_0_K_eV": {"Au": 0.0, "Al": -1.17}, "in_equilibrium_with": ["elemental Au", "solid Au₂As₃ (structure by analogy)", "solid AlAs from the Materials Project"]}, "unpaired_electrons": {"0": 2, "-1": 1, "-2": 0}, "capture_of_a_carrier": {"check_of_the_relaxation_energy": {"method": "r²SCAN in VASP, on its own structures, corrected for each cell's size", "in_the_first_supercell_at_one_k_point_eV": 0.1, "in_96_atoms_with_four_k_points_eV": 0.09}, "charge_before": -2, "captures": "hole", "zero_phonon_line_eV": 1.06, "relaxation_energy_eV": 0.1, "mean_phonon_energy_meV": null, "huang_rhys_factor": null, "classical_barrier_to_nonradiative_capture_eV": null, "emission_peak_if_radiative_eV": 0.96, "emission_width_at_300_K_eV": 0.17}}, "bader_charges": {"method": "Bader's partition of r²SCAN's density in our DFT code, on VASP's structures and spins, in units of e. They are usually much smaller than formal charges.", "by_the_cell's_charge": {"0": {"guest": -0.23, "atom_that_it_replaces": 2.11, "nearest_neighbours": [{"element": "As", "count": 4, "mean_charge": -0.88, "in_the_perfect_crystal": -1.45}]}, "−1": {"guest": -0.27, "atom_that_it_replaces": 2.11, "nearest_neighbours": [{"element": "As", "count": 4, "mean_charge": -0.95, "in_the_perfect_crystal": -1.45}]}, "−2": {"guest": -0.32, "atom_that_it_replaces": 2.11, "nearest_neighbours": [{"element": "As", "count": 4, "mean_charge": -1.01, "in_the_perfect_crystal": -1.45}]}}}, "second_code": {"method": "Our DFT code repeated the stable states in r²SCAN as single points on VASP's structures and spins, with its own PAW files and its own energies of the elements. It then searched each for a lower electronic state, with the spin free and the atoms held. The structures, the band edges, any change in a larger supercell and any hydrogen-like estimate are taken from the first calculation, so those aren't checked.", "levels_above_valence_band": {"(0/−1)": {"VASP_eV": 0.63, "dft_eV": 0.63, "difference_as_percent_of_the_gap": 0.1}, "(−1/−2)": {"VASP_eV": 1.06, "dft_eV": 1.06, "difference_as_percent_of_the_gap": 0.0}}, "formation_energy_from_the_elements_in_mid_gap": {"VASP_eV": 2.59, "dft_eV": 2.62, "difference_as_percent": 1.2}, "search_by_charge": {"0": "It found no state more than 0.05 eV lower.", "−1": "It found no state more than 0.05 eV lower.", "−2": "It found no state more than 0.05 eV lower."}}, "g0w0": {"method": "Our DFT code ran G₀W₀ from r²SCAN, without spin–orbit coupling, on the host's own cell, with a k-mesh of 4×4×3, and on the defect's closed shells, with the supercell's 48 sites and one k-point. A closed shell's quasiparticle gives the level with the atoms held, and our own code corrects that for the cell's size, taking its charge as a point. VASP's energy of the relaxation that follows is added where an electron leaves, and subtracted where one arrives. A level that takes several electrons at once is the mean of its steps. These levels weren't converged in the cell's size or checked against measurements, and a d or f level can depend strongly on the functional from which G₀W₀ starts.", "host's_gap_eV": 2.04, "levels": {"(−1/−2)": {"r²SCAN's_level_as_percent_of_HSE06's_gap": 58, "G₀W₀'s_level_above_its_valence_band_eV": 1.1, "as_percent_of_its_gap": 54, "steps": [{"from_charge": -2, "to_charge": -1, "G₀W₀'s_level_with_the_atoms_held_eV": 1.16, "r²SCAN's_relaxation_energy_eV": 0.1, "change_in_a_larger_supercell_eV": -0.16}]}}}}, "HSE06": {"method": {"name": "HSE06 supercell at one k-point, with the atoms relaxed from where r²SCAN left them after a search in PBEsol, and corrected for its size, with r²SCAN's changes of energy in a larger supercell of 96 atoms at four k-points", "program": "Our DFT code, after the semilocal runs in VASP 6.6.1, with our own scripts for the search, the relaxations and the size correction", "known_error": "As it's run here, against 33 measured levels of 4d and 5d metals on a site (21 in Si or Ge), this method was 0.12 eV off on average, or 10% of the gap (32% at worst), and mostly too high, where guessing mid-gap is 26% off. Any that it didn't find in the gap (6) count as at its edge. That passed our mark. The tests of the method as it's run here weren't blind: the calculation, and our rules for which values count, were refined after results on those cases had been seen, though nothing was fitted to them."}, "values": {"host_band_gap_eV": 1.85, "stable_charges": [1, 0, -1, -2], "transition_levels": [{"charges": "+1/0", "above_valence_band_eV": 0.14, "below_conduction_band_eV": 1.7}, {"charges": "0/-1", "above_valence_band_eV": 0.55, "below_conduction_band_eV": 1.29}, {"charges": "-1/-2", "above_valence_band_eV": 0.98, "below_conduction_band_eV": 0.86}], "capture_of_a_carrier": {"check_of_the_relaxation_energy": {"method": "r²SCAN in VASP, on its own structures, corrected for each cell's size", "in_the_first_supercell_at_one_k_point_eV": 0.1, "in_96_atoms_with_four_k_points_eV": 0.09}, "charge_before": -2, "captures": "hole", "zero_phonon_line_eV": 0.98, "relaxation_energy_eV": 0.11, "mean_phonon_energy_meV": 31, "huang_rhys_factor": 3.6, "classical_barrier_to_nonradiative_capture_eV": 1.69, "emission_peak_if_radiative_eV": 0.87, "emission_width_at_300_K_eV": 0.19}}}, "DD-RSH-CAM": {"method": {"name": "DD-RSH-CAM supercell at one k-point, with the atoms relaxed from where r²SCAN left them after a search in PBEsol, and corrected for its size, with r²SCAN's changes of energy in a larger supercell of 96 atoms at four k-points", "program": "Our DFT code, after the semilocal runs in VASP 6.6.1, with our own scripts for the search, the relaxations and the size correction", "known_error": "As it's run here, against 31 measured levels of 4d and 5d metals on a site (21 in Si or Ge), this method was 0.17 eV off on average, or 13% of the gap (32% at worst), and mostly too high, where guessing mid-gap is 25% off. Any that it didn't find in the gap (6) count as at its edge. That passed our mark. It gave no value for 2 more. The tests of the method as it's run here weren't blind: the calculation, and our rules for which values count, were refined after results on those cases had been seen, though nothing was fitted to them."}, "values": {"host_band_gap_eV": 2.01, "stable_charges": [1, 0, -1, -2], "transition_levels": [{"charges": "+1/0", "above_valence_band_eV": 0.2, "below_conduction_band_eV": 1.81}, {"charges": "0/-1", "above_valence_band_eV": 0.61, "below_conduction_band_eV": 1.4}, {"charges": "-1/-2", "above_valence_band_eV": 1.02, "below_conduction_band_eV": 0.99}], "capture_of_a_carrier": {"check_of_the_relaxation_energy": {"method": "r²SCAN in VASP, on its own structures, corrected for each cell's size", "in_the_first_supercell_at_one_k_point_eV": 0.1, "in_96_atoms_with_four_k_points_eV": 0.09}, "charge_before": -2, "captures": "hole", "zero_phonon_line_eV": 1.02, "relaxation_energy_eV": 0.13, "mean_phonon_energy_meV": 31, "huang_rhys_factor": 4.0, "classical_barrier_to_nonradiative_capture_eV": 1.59, "emission_peak_if_radiative_eV": 0.9, "emission_width_at_300_K_eV": 0.2}}}}, "agreement": "The functionals r²SCAN, HSE06 and DD-RSH-CAM agree that this defect can turn negative (an acceptor level), but not on whether it can also turn positive (a donor level): in r²SCAN it is stable at a charge of 0, −1 and −2; in HSE06 and DD-RSH-CAM at +1, 0, −1 and −2. A level counts here however deep it is, and needn't dope the crystal. In r²SCAN a state at a disputed charge isn't counted, so that difference may not be real. Further charges may be stable in r²SCAN. Of the levels that can be compared, (−1/−2) differs most: r²SCAN, HSE06 and DD-RSH-CAM put it 57%, 53% and 51% of the way up their gaps, and differ by 6% of the gap. These results aren't independent: the hybrids start from r²SCAN's structures and spins, or from each other's, and try no other charge, and r²SCAN takes HSE06's band edges.", "formation_energy_from_the_elements_in_mid_gap": {"about": "The guest comes from its element at 0 K, and any atom that it replaces returns to its own, so no compound limits their chemical potentials. The Fermi level is in the middle of HSE06's gap, and each method has its own lowest charge there. The elements have r²SCAN's structures and magnetic orders in each method, but for weak moments and moves worth under 0.05 eV, and any change that r²SCAN found in a larger supercell is added in each. Unless it's noted otherwise, the r²SCAN and rev-vdW-DF2 values are VASP's, shifted by our DFT code's difference from it on single points in r²SCAN. The HSE06 value comes from the same code and supercells as its levels, with no dispersion forces. The rev-vdW-DF2 value comes from single points in VASP on r²SCAN's structures and spins, at each charge within 0.5 eV of the lowest in r²SCAN. HSE06's and rev-vdW-DF2's formation energies haven't been checked against measurements.", "r²SCAN": {"program": "VASP, shifted towards our DFT code", "charge": -1, "energy_eV": 2.62}, "HSE06": {"program": "our DFT code", "charge": -1, "energy_eV": 2.68, "by_charge_with_fermi_level_at_valence_band_top_eV": {"+1": 2.9, "0": 3.05, "−1": 3.6, "−2": 4.58}}, "rev-vdW-DF2": {"program": "VASP, shifted towards our DFT code", "charge": -1, "energy_eV": 2.45}, "agreement": {"on_the_sign": "they agree", "spread_eV": 0.23, "spread_as_percent_of_the_mean_size": 9}}, "explaining_quantities": {"about": "These are for the first supercell, and the charges that came out stable, except those whose energy is only an estimate. Each functional relaxes from the last one's structure, and stops once it's predicted to gain under 8 meV more (16 in r²SCAN, after its first step), so distances may be a few hundredths of an Å off its own minimum, or still the last one's. One k-point can split bonds that should be equal, by as much as 6% for a soft centre in a narrow gap, and so a splitting of that size doesn't show a real distortion. A guest's move off its site may be false too. Orbitals are Kohn–Sham ones at the supercell's one k-point, which misses the band edges, and count from that functional's own valence-band top with no correction for the cell's charge, so they aren't transition levels. The nearest atoms needn't all be bonded.", "host_band_edges_on_r²SCAN's_structure_with_the_mean_potentials_aligned": {"r²SCAN": {"valence_band_top_eV": 0.0, "conduction_band_bottom_eV": 1.45}, "HSE06": {"valence_band_top_eV": -0.2, "conduction_band_bottom_eV": 1.65}}, "host_static_permittivity_in_r²SCAN_principal_values": [11.8, 11.8, 11.8], "r²SCAN": {"moments_and_shares": "within VASP's atomic spheres", "nearest_atoms_of_the_replaced_atom_Å": {"As": [2.45, 2.45, 2.46, 2.45]}, "by_charge": {"0": {"nearest_atoms_Å": {"As": [2.49, 2.5, 2.55, 2.55]}, "guest_off_its_site_Å": 0.1, "largest_move_of_a_host_atom_Å": 0.12, "the_cell's_moment_μB": 2, "moment_on_the_guest_μB": 0.28, "highest_filled_orbital": {"eV": 0.17, "percent_on_the_guest": 15}, "lowest_empty_orbital": {"eV": 0.41, "percent_on_the_guest": 28}}, "-1": {"nearest_atoms_Å": {"As": [2.5, 2.51, 2.53, 2.53]}, "guest_off_its_site_Å": 0.05, "largest_move_of_a_host_atom_Å": 0.09, "the_cell's_moment_μB": 1, "moment_on_the_guest_μB": 0.15, "highest_filled_orbital": {"eV": 0.34, "percent_on_the_guest": 21}, "lowest_empty_orbital": {"eV": 0.67, "percent_on_the_guest": 27}}, "-2": {"nearest_atoms_Å": {"As": [2.5, 2.51, 2.52, 2.52]}, "guest_off_its_site_Å": 0.03, "largest_move_of_a_host_atom_Å": 0.08, "the_cell's_moment_μB": 0, "highest_filled_orbital": {"eV": 0.65, "percent_on_the_guest": 28}, "lowest_empty_orbital": {"eV": 2.23, "percent_on_the_guest": 1}}}}, "HSE06": {"moments_and_shares": "Hirshfeld's and Voronoi's, in our DFT code", "nearest_atoms_of_the_replaced_atom_Å": {"As": [2.45, 2.45, 2.46, 2.45]}, "by_charge": {"+1": {"no_atom_moved_in_this_functional": true, "nearest_atoms_Å": {"As": [2.53, 2.53, 2.53, 2.54]}, "guest_off_its_site_Å": 0.04, "largest_move_of_a_host_atom_Å": 0.1, "the_cell's_moment_μB": 3, "moment_on_the_guest_μB": 0.52, "highest_filled_orbital": {"eV": 0.02, "percent_on_the_guest": 8}, "lowest_empty_orbital": {"eV": 0.49, "percent_on_the_guest": 19}}, "0": {"no_atom_moved_in_this_functional": true, "nearest_atoms_Å": {"As": [2.49, 2.5, 2.55, 2.55]}, "guest_off_its_site_Å": 0.1, "largest_move_of_a_host_atom_Å": 0.12, "the_cell's_moment_μB": 2, "moment_on_the_guest_μB": 0.37, "highest_filled_orbital": {"eV": 0.1, "percent_on_the_guest": 9}, "lowest_empty_orbital": {"eV": 0.71, "percent_on_the_guest": 19}}, "-1": {"no_atom_moved_in_this_functional": true, "nearest_atoms_Å": {"As": [2.5, 2.51, 2.53, 2.53]}, "guest_off_its_site_Å": 0.05, "largest_move_of_a_host_atom_Å": 0.09, "the_cell's_moment_μB": 1, "moment_on_the_guest_μB": 0.2, "highest_filled_orbital": {"eV": 0.28, "percent_on_the_guest": 13}, "lowest_empty_orbital": {"eV": 0.97, "percent_on_the_guest": 19}}, "-2": {"no_atom_moved_in_this_functional": true, "nearest_atoms_Å": {"As": [2.5, 2.51, 2.52, 2.52]}, "guest_off_its_site_Å": 0.03, "largest_move_of_a_host_atom_Å": 0.08, "the_cell's_moment_μB": 0, "highest_filled_orbital": {"eV": 0.57, "percent_on_the_guest": 18}, "lowest_empty_orbital": {"eV": 2.58, "percent_on_the_guest": 1}}}}, "DD-RSH-CAM": {"moments_and_shares": "Hirshfeld's and Voronoi's, in our DFT code", "nearest_atoms_of_the_replaced_atom_Å": {"As": [2.45, 2.45, 2.45, 2.45]}, "by_charge": {"+1": {"nearest_atoms_Å": {"As": [2.53, 2.54, 2.54, 2.54]}, "guest_off_its_site_Å": 0.04, "largest_move_of_a_host_atom_Å": 0.11, "the_cell's_moment_μB": 3, "moment_on_the_guest_μB": 0.48, "highest_filled_orbital": {"eV": 0.01, "percent_on_the_guest": 7}, "lowest_empty_orbital": {"eV": 0.61, "percent_on_the_guest": 17}}, "0": {"nearest_atoms_Å": {"As": [2.48, 2.5, 2.55, 2.56]}, "guest_off_its_site_Å": 0.11, "largest_move_of_a_host_atom_Å": 0.13, "the_cell's_moment_μB": 2, "moment_on_the_guest_μB": 0.34, "highest_filled_orbital": {"eV": 0.09, "percent_on_the_guest": 8}, "lowest_empty_orbital": {"eV": 0.83, "percent_on_the_guest": 18}}, "-1": {"nearest_atoms_Å": {"As": [2.5, 2.51, 2.52, 2.53]}, "guest_off_its_site_Å": 0.05, "largest_move_of_a_host_atom_Å": 0.1, "the_cell's_moment_μB": 1, "moment_on_the_guest_μB": 0.18, "highest_filled_orbital": {"eV": 0.26, "percent_on_the_guest": 11}, "lowest_empty_orbital": {"eV": 1.07, "percent_on_the_guest": 17}}, "-2": {"nearest_atoms_Å": {"As": [2.5, 2.51, 2.52, 2.52]}, "guest_off_its_site_Å": 0.04, "largest_move_of_a_host_atom_Å": 0.08, "the_cell's_moment_μB": 0, "highest_filled_orbital": {"eV": 0.54, "percent_on_the_guest": 15}, "lowest_empty_orbital": {"eV": 2.66, "percent_on_the_guest": 1}}}}}, "structure": {"host": {"relaxed_in": "r²SCAN", "relaxed_by": "our DFT code", "cell": {"a": 4.014, "c": 5.669}, "sites": [["Ga", "1a", 0, 0, 0], ["Al", "1c", 0.5, 0.5, 0.5], ["As", "2g", 0, 0.5, 0.2507]], "starting_structure": "an ordered model of a disordered alloy, made by putting other elements into a structure from the Materials Project or the Crystallography Open Database and relaxing it with the learned potential PET-OMat"}, "defect_in_r²SCAN": {"supercell_vectors_Å": [[-4.014, -8.028, -5.669], [4.014, -8.028, 5.669], [-8.028, 4.014, 5.669]], "the_16_nearest_atoms_from_the_guest_by_charge_Å": {"0": [["As", -2.11, 0.0, -1.31], ["As", 2.14, 0.0, -1.29], ["As", 0.02, 2.03, 1.54], ["As", 0.03, -2.04, 1.53], ["Ga", 2.03, 2.0, -2.7], ["Ga", 2.03, -2.0, -2.71], ["Ga", -2.01, -1.99, -2.73], ["Ga", -2.02, 2.0, -2.73], ["Al", 0.03, -4.01, 0.08], ["Al", -0.01, 4.02, 0.09], ["Ga", -1.99, 2.0, 2.92], ["Ga", -1.99, -2.0, 2.93], ["Al", -4.07, 0.0, 0.09], ["Ga", 2.03, -2.01, 2.92], ["Ga", 2.04, 2.0, 2.93], ["Al", 4.11, 0.0, 0.11]], "-1": [["As", -2.06, -0.01, -1.42], ["As", 2.08, 0.01, -1.4], ["As", 0.01, -1.99, 1.55], ["As", 0.02, 2.0, 1.55], ["Al", 0.01, -3.94, 0.06], ["Al", 0.0, 3.95, 0.04], ["Ga", -2.04, 1.97, -2.81], ["Ga", -2.03, -1.99, -2.8], ["Ga", 2.05, -1.97, -2.8], ["Ga", 2.04, 1.98, -2.81], ["Al", -4.01, -0.01, 0.0], ["Al", 4.03, 0.02, 0.03], ["Ga", -1.99, 2.02, 2.9], ["Ga", -2.0, -2.02, 2.91], ["Ga", 2.01, -2.03, 2.91], ["Ga", 2.02, 2.03, 2.91]], "-2": [["As", 2.06, -0.01, -1.43], ["As", -2.06, -0.03, -1.43], ["As", 0.01, 2.03, 1.49], ["As", -0.01, -2.04, 1.49], ["Al", -0.03, 3.97, 0.07], ["Ga", 2.03, 1.96, -2.81], ["Al", -0.01, -3.99, 0.08], ["Ga", -2.06, 1.95, -2.81], ["Al", 4.0, 0.01, 0.01], ["Ga", 2.04, -1.99, -2.81], ["Al", -4.0, -0.02, -0.02], ["Ga", -2.06, -1.99, -2.81], ["Ga", -1.97, 2.03, 2.86], ["Ga", 1.96, -2.06, 2.88], ["Ga", -1.98, -2.05, 2.88], ["Ga", 1.97, 2.05, 2.89]]}}}, "notes": {"on all the methods": ["Charges from +2 to −2 were calculated, in a supercell of 48 atoms whose images lie 10.6 Å apart. There, at one mean-value k-point, away from Γ, VASP relaxed 47 defect structures with PBEsol, and then, with r²SCAN, the best at each charge that the defect held. A relaxation stops, often at its first step in the second functional, once it is predicted to gain under 4 meV more in the first or 8 meV in the second (16 after its first step), and that gain is counted. One that runs out of steps may have up to 50 meV left. The size correction (after Kumagai and Oba) uses a static permittivity of 11.8. Of the structures in PBEsol, 28 began from random distortions, at charges of +2, +1, 0, −1 and −2. Where PBEsol left other forms near the best there, the lowest few were relaxed in r²SCAN too. That stage found no clearly lower state that is counted.", "An electron that might trap itself beside it wasn't sought.", "Only the nearest neighbours are listed, so longer bonds may be left out.", "Every value leaves out spin–orbit coupling, which in r²SCAN narrows the host's gap by 0.10 eV (7%). It is strong in the 5d shell of Au, so any level or spin that involves that shell is less sure.", "The host was relaxed with its symmetry kept. On a coarser k-mesh that both codes took, VASP's gap with the supercell's PAW files differs from our DFT code's in HSE06 by −0.003 eV (−0.2%), and in DD-RSH-CAM by −0.003 eV (−0.2%).", "DD-RSH-CAM's share of exact exchange comes from the electronic permittivity in r²SCAN, and wasn't made self-consistent. Fitted to the screening in the random-phase approximation on r²SCAN's bands, its inverse range is 1.20 Å⁻¹.", "The search can still miss a lower structure. In 91 settled defects of a random sample, twelve further random starting structures at each charge that they held lowered the least energy at some Fermi level by over 0.1 eV in 11, in r²SCAN's first supercell. The median of those falls was 0.4 eV (17% of the gap), and the largest 1.9 eV. Counting unstable charges too, 27 of 424 states fell by over 0.1 eV. This record's values include no such further random structures.", "To scale any error here, 0.1 eV is 5.4% of this crystal's gap in HSE06. The tests and other runs of ours that the methods' notes cite mostly used earlier builds of the programs."], "on r²SCAN": ["Aligned by the mean electrostatic potential, HSE06's valence-band top lies 0.20 eV below r²SCAN's, and its conduction-band bottom 0.19 eV above r²SCAN's, whose gap is 1.45 eV with the supercell's settings. Unless it is said below, a deep level stays put while those edges move, so its depth changes by that edge's shift.", "With r²SCAN, VASP also relaxed the states that are stable or nearly so in a larger supercell, of 96 atoms whose images lie 13.9 Å apart, and corrected them likewise. That changed their energies by +0.19 eV at +2, +0.10 eV at +1, +0.16 eV at 0, +0.11 eV at −1 and −0.04 eV at −2. In that cell they and the perfect crystal were last relaxed with four k-points in place of one, which by itself changed their energies by up to 0.12 eV, except that a state with a trapped or a widely spread carrier kept one, and takes that change from a state without it. The results include those changes, while the structures and the relaxation that follows a capture are the first cell's. Any other charge takes the change of the nearest one that was repeated. Counting from the valence-band top, the first cell alone gave (0/−1) at 0.67 eV; (−1/−2) at 1.22 eV. A still larger cell might move (−1/−2) and the formation energy by up to as much again, either way.", "No positive state was found to be stable in the gap (though the crossing (+2/0) lies only 0.10 eV inside the valence band).", "At a charge of 0, with two unpaired electrons and 52% of the atoms' spin on one Au and two As, it has 4 As at 2.49 to 2.55 Å, where Al had 4 As at 2.45 Å. At a charge of −1, with one unpaired electron and 62% of the atoms' spin on one Au and two As, it has 4 As at 2.52 Å, where Al had 4 As at 2.45 Å. At a charge of −2, it has 4 As at 2.51 Å, where Al had 4 As at 2.45 Å.", "These energies put the crystal 4 meV per atom above its competing phases of other formulas, which is within the functional's error, so it is taken as level with them, which narrows the chemical potentials' range or fixes them.", "At a charge of −2 the defect can capture a hole from the valence-band top, which frees 1.06 eV. The atoms then move, by 1.4 amu^½ Å in mass-weighted distance, and give 0.10 eV to phonons, so the emission peaks at 0.96 eV. Of that relaxation, 0.03 eV is the correction for the cell's size, mostly for the ions' polarisation beyond it. The motion and its forces are only those within the cell. They relax too little within the cell for the phonons' energy to be told from noise, but by a classical estimate the band is 0.17 eV wide at half its height at 300 K. As it came, that energy is 32 meV, for a Huang–Rhys factor of 3.1, which is only for information. The two states' parabolas cross 2.3 eV up, which is the classical barrier to capture without light. Any error in HSE06's gap passes into these energies. This isn't the light of a transition within Au's own d or f shells, which wasn't calculated. With so little relaxation the barrier can't be told from noise either. In our tests of an earlier version of this method in GaN, emission peaks were 0.15 to 0.9 eV too low, or 4 to 26% of its gap.", "Where Au has a partly filled d or f shell, its levels are less sure, since r²SCAN misplaces such a shell.", "These further numbers aren't settled. A state at a charge of +1 isn't counted, since a carrier is too loosely held for this method to be trusted on its energy. If it is counted, then by r²SCAN's own states, at +2, +1, 0, −1 and −2, (+1/0) lies 0.02 eV above the valence-band top. A carrier in a wide orbital is counted from its band edge there, and moves with it from r²SCAN to HSE06. The energy of so spread a hole depends on the cell. At its one k-point, the perfect crystal's highest filled level lies 0.13 eV below the valence-band top.", "With the Fermi level less than 0.13 eV below the conduction-band bottom its energy is below zero, so it would form until it had pushed the Fermi level back.", "At a charge of +2, where it isn't stable, the last carriers may be the band's own, which only so small a cell holds near the defect.", "The chemical potentials rest on energies at 0 K in r²SCAN, by our DFT code, of the elements, the host and any competing phases, each relaxed within its symmetry and searched for lower magnetic states in small cells. Those phases were picked from lists of known and predicted crystals by earlier calculations and learned potentials' estimates, so one may have been missed. Unmeasured cells that seem to be only the host with a little of the guest weren't counted.", "The potentials depend on a compound of which our lists have no measured structure. If it isn't really so stable, the defect would usually cost less."], "on HSE06": ["Our DFT code then relaxed the perfect cell and seven of the defect's structures in HSE06, on the same lattice. The perfect cell's atoms hardly moved. The valence-band top and the gap of 1.85 eV are HSE06's by our DFT code for the crystal's own cell, whose atoms were relaxed likewise, but on a k-mesh and with its symmetry kept. That hardly changed the gap.", "At each structure's end our DFT code searched for a lower electronic state, with the net spin free. The atoms were held in that search, so it can miss a state that is lower only once they have moved. For the states that count it found none more than 0.03 eV lower.", "With r²SCAN, VASP also relaxed the states that are stable or nearly so in a larger supercell, of 96 atoms whose images lie 13.9 Å apart, and corrected them likewise. That changed their energies by +0.19 eV at +2, +0.10 eV at +1, +0.16 eV at 0, +0.11 eV at −1 and −0.04 eV at −2. In that cell they and the perfect crystal were last relaxed with four k-points in place of one, which by itself changed their energies by up to 0.12 eV, except that a state with a trapped or a widely spread carrier kept one, and takes that change from a state without it. HSE06 wasn't run in that cell, and its energies at those charges are given the same changes. A still larger cell might move a level by up to as much again, either way. Any other charge takes the change of the nearest one that was repeated.", "As the Fermi level rises through the gap, the defect's charge goes from +1 to 0, then −1, then −2. (+1/0) lies 0.14 eV above the valence-band top and 1.70 eV below the conduction-band bottom. (0/−1) lies 0.55 eV above the valence-band top and 1.29 eV below the conduction-band bottom. (−1/−2) lies 0.98 eV above the valence-band top and 0.86 eV below the conduction-band bottom.", "Counting from the valence-band top, the study from r²SCAN's energies, in the same gap, has (0/−1) at 0.63 eV; (−1/−2) at 1.06 eV.", "At a charge of 0, with two unpaired electrons and 55% of the atoms' spin on one Au and three As, it has 4 As at 2.49 to 2.55 Å, where Al had 4 As at 2.45 Å. At a charge of +1, with three unpaired electrons and 61% of the atoms' spin on one Au and four As, it has 4 As at 2.53 Å, where Al had 4 As at 2.45 Å. At a charge of −1, with one unpaired electron and 58% of the atoms' spin on two As and one Au, it has 4 As at 2.52 Å, where Al had 4 As at 2.45 Å. At a charge of −2, it has 4 As at 2.51 Å, where Al had 4 As at 2.45 Å.", "The defect's own relaxation in HSE06 gained 0.01 eV at +2, 0.00 eV at +1, 0.00 eV at 0, 0.00 eV at −1 and 0.00 eV at −2.", "At a charge of −2 the defect can capture a hole from the valence-band top, which frees 0.98 eV. The atoms then move, by 1.4 amu^½ Å in mass-weighted distance, and give 0.11 eV to phonons, so the emission peaks at 0.87 eV. Of that relaxation, 0.03 eV is the correction for the cell's size, mostly for the ions' polarisation beyond it. The motion and its forces are only those within the cell. By the forces that set off that motion, the phonons' mean energy is 31 meV, and so the Huang–Rhys factor is 3.6. That makes the band 0.14 eV wide at half its height in the cold, and 0.19 eV at 300 K. The two states' parabolas cross 1.7 eV up, which is the classical barrier to capture without light. Any error in HSE06's gap passes into these energies. Stiff modes rule the phonons' mean energy, so the Huang–Rhys factor is a lower bound. This isn't the light of a transition within Au's own d or f shells, which wasn't calculated. This hybrid's light, as it's calculated here, wasn't checked against measurement.", "Where Au has a partly filled d or f shell, its levels are less sure, since its starting structures and spins come from semilocal functionals, and a hybrid too can misplace such a shell.", "These further numbers aren't settled. Another state at a charge of +1 isn't counted, since a carrier is held only weakly or loosely, and a distortion that wasn't calculated might trap it. If it is counted, then by HSE06's own states, at +2, +1, 0, −1 and −2, (+1/0) lies 0.22 eV above the valence-band top. The energy of so spread a hole depends on the cell. At its one k-point, the perfect crystal's highest filled level lies 0.17 eV below the valence-band top, and the hole gains up to 0.12 eV by exchange with itself.", "The search can miss holes that are trapped on separate anions, and the hybrid was given a further start for them only where its notes say so, on one choice of atoms. So a state with several holes may lie lower than any here, by some tenths of an eV or more, which would move or add levels on the valence band's side."], "on DD-RSH-CAM": ["Our DFT code then relaxed the perfect cell and seven of the defect's structures in DD-RSH-CAM, on the same lattice. The perfect cell's atoms moved by up to 0.01 Å, which gained 0.01 eV, and the defect's structures were given the same moves beforehand. The valence-band top and the gap of 2.01 eV are DD-RSH-CAM's by our DFT code for the crystal's own cell, whose atoms were relaxed likewise, but on a k-mesh and with its symmetry kept. That narrowed the gap by 0.01 eV. DD-RSH-CAM's share of exact exchange falls from 100% at short range to 10% at long range, which is the inverse of the crystal's electronic permittivity, and is half way between at 0.4 Å.", "At each structure's end our DFT code searched for a lower electronic state, with the net spin free. The atoms were held in that search, so it can miss a state that is lower only once they have moved. For the states that count it found none more than 0.03 eV lower.", "With r²SCAN, VASP also relaxed the states that are stable or nearly so in a larger supercell, of 96 atoms whose images lie 13.9 Å apart, and corrected them likewise. That changed their energies by +0.19 eV at +2, +0.10 eV at +1, +0.16 eV at 0, +0.11 eV at −1 and −0.04 eV at −2. In that cell they and the perfect crystal were last relaxed with four k-points in place of one, which by itself changed their energies by up to 0.12 eV, except that a state with a trapped or a widely spread carrier kept one, and takes that change from a state without it. DD-RSH-CAM wasn't run in that cell, and its energies at those charges are given the same changes. A still larger cell might move a level by up to as much again, either way. Any other charge takes the change of the nearest one that was repeated.", "As the Fermi level rises through the gap, the defect's charge goes from +1 to 0, then −1, then −2. (+1/0) lies 0.20 eV above the valence-band top and 1.81 eV below the conduction-band bottom. (0/−1) lies 0.61 eV above the valence-band top and 1.40 eV below the conduction-band bottom. (−1/−2) lies 1.02 eV above the valence-band top and 0.99 eV below the conduction-band bottom.", "Counting from the valence-band top, the study from r²SCAN's energies, in HSE06's gap of 1.8 eV, has (0/−1) at 0.63 eV; (−1/−2) at 1.06 eV. That puts (0/−1) 1.22 eV and (−1/−2) 0.78 eV below HSE06's conduction-band bottom.", "At a charge of 0, with two unpaired electrons and 55% of the atoms' spin on one Au and three As, it has 4 As at 2.48 to 2.56 Å, where Al had 4 As at 2.45 Å. At a charge of +1, with three unpaired electrons and 61% of the atoms' spin on one Au and four As, it has 4 As at 2.54 Å, where Al had 4 As at 2.45 Å. At a charge of −1, with one unpaired electron and 57% of the atoms' spin on two As and one Au, it has 4 As at 2.50 to 2.53 Å, where Al had 4 As at 2.45 Å. At a charge of −2, it has 4 As at 2.51 Å, where Al had 4 As at 2.45 Å.", "The defect's own relaxation in DD-RSH-CAM gained 0.01 eV at +2, 0.00 eV at +1, 0.00 eV at 0, 0.00 eV at −1 and 0.00 eV at −2.", "At a charge of −2 the defect can capture a hole from the valence-band top, which frees 1.02 eV. The atoms then move, by 1.6 amu^½ Å in mass-weighted distance, and give 0.13 eV to phonons, so the emission peaks at 0.90 eV. Of that relaxation, 0.03 eV is the correction for the cell's size, mostly for the ions' polarisation beyond it. The motion and its forces are only those within the cell. By the forces that set off that motion, the phonons' mean energy is 31 meV, and so the Huang–Rhys factor is 4.0. That makes the band 0.15 eV wide at half its height in the cold, and 0.20 eV at 300 K. The two states' parabolas cross 1.6 eV up, which is the classical barrier to capture without light. Any error in DD-RSH-CAM's gap passes into these energies. Stiff modes rule the phonons' mean energy, so the Huang–Rhys factor is a lower bound. This isn't the light of a transition within Au's own d or f shells, which wasn't calculated. This hybrid's light, as it's calculated here, wasn't checked against measurement.", "Where Au has a partly filled d or f shell, its levels are less sure, since its starting structures and spins come from semilocal functionals, and a hybrid too can misplace such a shell.", "These further numbers aren't settled. Another state at a charge of +1 isn't counted, since a carrier is held only weakly or loosely, and a distortion that wasn't calculated might trap it. If it is counted, then by DD-RSH-CAM's own states, at +2, +1, 0, −1 and −2, (+1/0) lies 0.28 eV above the valence-band top. The energy of so spread a hole depends on the cell. At its one k-point, the perfect crystal's highest filled level lies 0.17 eV below the valence-band top, and the hole gains up to 0.19 eV by exchange with itself.", "The search can miss holes that are trapped on separate anions, and the hybrid was given a further start for them only where its notes say so, on one choice of atoms. So a state with several holes may lie lower than any here, by some tenths of an eV or more, which would move or add levels on the valence band's side."]}, "run_times": ["HSE06 single point, with a search for lower states, in our DFT code (48 atoms): 12 s on one H200.", "HSE06 relaxation, with a search for lower states, in our DFT code (48 atoms): 17 s on one H200.", "HSE06 band edges of the host in our DFT code, 2 runs (4 atoms): 5 to 9 s each on 16 vCPUs (AMD EPYC).", "HSE06 relaxation of the host's own cell in our DFT code (4 atoms): 9 s on 8 vCPUs (AMD EPYC).", "HSE06 relaxation, with a search for lower states, in our DFT code, 7 runs (48 atoms): 166 to 3,744 s each on 8 vCPUs (AMD EPYC, Intel Xeon).", "DD-RSH-CAM single point, with a search for lower states, in our DFT code (48 atoms): 21 s on one H200.", "DD-RSH-CAM relaxation, with a search for lower states, in our DFT code (48 atoms): 13 s on one H100.", "DD-RSH-CAM band edges of the host in our DFT code, 2 runs (4 atoms): 5 to 10 s each on 16 vCPUs (AMD EPYC).", "DD-RSH-CAM relaxation of the host's own cell in our DFT code (4 atoms): 11 s on 8 vCPUs (AMD EPYC).", "DD-RSH-CAM relaxation, with a search for lower states, in our DFT code, 7 runs (48 atoms): 231 to 2,670 s each on 8 vCPUs (AMD EPYC, Intel Xeon).", "HSE06 single point, with a search for lower states, in our DFT code (48 atoms): 246 s on 8 vCPUs (AMD EPYC).", "DD-RSH-CAM single point, with a search for lower states, in our DFT code (48 atoms): 223 s on 8 vCPUs (AMD EPYC).", "HSE06 single point of a reference in our DFT code, 2 runs (1 atoms): 9 s each on 8 vCPUs (AMD EPYC).", "r²SCAN single point, with a search for lower states, in our DFT code, 4 runs (48 atoms): 32 to 121 s each on 8 vCPUs (AMD EPYC).", "r²SCAN single point of a reference in our DFT code, 2 runs (1 atoms): 3 s each on 8 vCPUs (AMD EPYC).", "G₀W₀ of the host in our DFT code (4 atoms): 8 s on 16 vCPUs (AMD EPYC).", "G₀W₀ of a doped supercell in our DFT code (48 atoms): 51 s on 16 vCPUs (AMD EPYC)."]}